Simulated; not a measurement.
{"fragment": "cyclo[CH(O)CHCHCHCHCH]", "formula": "C6H6O", "face": "Mo(110)", "about": "Part of a network of reactions for the thermal atomic layer deposition of Mo on itself. The slab was cut from the crystal at rev-vdW-DF2's lattice (a = 3.149 Å), and is 6.7 Å thick, with its lowest 50% of atoms held. In rev-vdW-DF2's tests of this slab with Cl, CO and an adatom, a finer k-mesh than the energies' moved an energy of adsorption by up to 0.03 eV (1.5%), a wider cell (where the site was the same) by 0.02 eV (0.8%), and more held layers by 0.02 eV (0.9%), where the percentages are of those energies' mean size. ", "method": "Plane-wave PAW DFT. rev-vdW-DF2 made the structures and vibrations, from starts that learned potentials proposed, and r²SCAN+rVV10, optB88-vdW and RPBE are single points on those structures. optB88-vdW is close kin to rev-vdW-DF2, so their agreement shows little, and RPBE has no dispersion, so it binds large fragments too weakly. A star marks what is adsorbed. Each fragment is alone in its cell on a clean face, where a film that grows is crowded and rough. Energies are electronic, with no zero-point energy unless they say so. The slab is Mo64, with its lowest 32 atoms held, in a cell of 1.12 nm² by 22.5 Å, with a dipole correction. Its k-mesh is 2×2 shifted for structures and 3×3 for energies, which are extrapolated from a Gaussian smearing of 0.2 eV. Each energy had a search for lower electronic states. rev-vdW-DF2's also tested for a magnet, and the other methods have spin only where it found one. Free molecules and solids were relaxed in rev-vdW-DF2 too, in cells and meshes of their own, and each method has one cutoff for them and the slab. Atoms count as bonded within 1.22 times the sum of their covalent radii plus 0.1 Å, and hollows of different stacking aren't told apart. Wavenumbers are with the slab held still, so by the reduced mass the stretch of a bond to one of its atoms is too low, by up to about half where that atom is much the lighter.", "search": "The learned potential PET-MAD relaxed 112 starts, which were made by docking it at random sites. It then tried 96 changes to the lowest. Another learned potential relaxed 144 more starts. DFT relaxed 5 of the proposed structures.", "known_errors": ["Against 9 binding energies of H, O and small molecules on Ru, Rh and Ir, derived from measurements, the mean absolute error was 0.33 eV (29% of the mean size) in rev-vdW-DF2, 0.49 (43%) in r²SCAN+rVV10, 0.33 (29%) in optB88-vdW and 0.29 (25%) in RPBE. In rev-vdW-DF2, all of them were too strong. RPBE's error is mostly that of NH₃ and two alkanes, which it binds too weakly or not at all. In rev-vdW-DF2, 7 differences between them of over 0.2 eV (0.61 on average) were 25% off, and 100% had the right sign. So rev-vdW-DF2 missed our pass mark (0.2 eV and 25%, with differences under 50% off and 85% right in sign). Trends between faces are barely tested. No measured case had a halogen, a precursor or a large ligand, or was on Mo or a compound.", "A random 75 early fragments were searched again, about three times as hard and from another seed. In rev-vdW-DF2 that found a state over 0.1 eV lower (3% of a mean formation energy) in 6 of them, by at most 0.8 eV. The larger ones among them had had about 50 to 65 starts on PET-MAD, where later ones have 112."], "first_starts_that_became_something_else_on_PET-MAD": {"cyclo[C(O)CHCHCHCHCH]* + H*": 27, "cyclo[CCHCHCHCHCH]* + H* + O*": 4, "cyclo[CCHCHCH(O)CHCH]* + H*": 2, "cyclo[C(O)CHCHCCHCH]* + 2 H*": 2, "others": 11}, "formation_energy_eV": {"reaction": "H2O(g) + 6 CH4(g) → cyclo[CH(O)CHCHCHCHCH]* + 10 H2(g)", "rev-vdW-DF2": 3.89, "r²SCAN+rVV10": 4.5, "optB88-vdW": 3.95, "RPBE": 6.59, "range": "2.70 eV, 57% of their mean size (0.61 eV without RPBE)", "signs": "agree"}, "in_rev-vdW-DF2": {"bonded": "O to 2 Mo; C to 2 Mo (×3); C to 1 Mo (×2)", "bonds_to_the_slab_Å": {"O1–Mo(s)": [2.11, 2.12], "C4–Mo(s)": [2.38, 2.5], "C6–Mo(s)": [2.22], "C8–Mo(s)": [2.33, 2.7], "C10–Mo(s)": [2.41, 2.44], "C12–Mo(s)": [2.21]}, "own_bonds_Å": {"O1–C2": 1.49, "C2–C4": 1.52, "C4–C6": 1.45, "C6–C8": 1.44, "C8–C10": 1.48, "C2–C12": 1.5, "C10–C12": 1.47}, "bader_charge_e": -1.64, "bader_charges_e": {"O1": -1.05, "C2": 0.42, "C4": -0.28, "C6": -0.17, "C8": -0.25, "C10": -0.27, "C12": -0.21}, "work_function_eV": {"clean": 4.84, "with_it": 4.16}, "d_band_centre_of_the_bonded_atoms_when_clean_eV": -0.21, "largest_move_of_a_slab_atom_Å": 0.15, "wavenumbers_cm-1": "97 129 187 276 295 357 371 426 448 470 507 548 614 709 726 733 794 809 823 862 884 930 984 1053 1078 1108 1222 1230 1249 1298 1307 1328 1359 2851 2879 2885 2955 3037 3056", "poses_and_their_eV_above_it_on_the_structures_mesh": [["O to 2 Mo; C to 2 Mo (×3); C to 1 Mo (×2)", 0.0], ["O to 3 Mo; C to 1 Mo (×3); C to 3 Mo; C to 2 Mo (×2)", 0.12], ["O to 3 Mo; C to 1 Mo (×4); C to 2 Mo (×2)", 0.14], ["O to 3 Mo; C to 1 Mo (×3); C to 2 Mo (×2); C to 3 Mo", 0.19]], "structure_Å": "O1 0.00 0.00 1.71; C2 -1.24 0.10 2.51; H3 -0.89 0.08 3.56; C4 -1.83 1.45 2.13; H5 -1.20 2.29 2.47; C6 -3.25 1.71 2.29; H7 -3.62 2.64 2.73; C8 -4.15 0.62 2.02; H9 -5.20 0.73 2.36; C10 -3.60 -0.76 1.96; H11 -4.30 -1.54 2.33; C12 -2.18 -1.04 2.23; H13 -1.99 -1.96 2.80; Mo(s) 0.56 -1.27 0.11; Mo(s) -0.37 1.33 0.10; Mo(s) -3.07 1.39 0.10; Mo(s) -5.83 1.31 0.03; Mo(s) -4.94 -1.31 -0.01; Mo(s) -2.27 -1.38 0.05"}, "run_times": ["a search for a fragment's poses with the learned potential PET-MAD (77 atoms): 458 s on 16 vCPUs (AMD EPYC).", "relaxations with a learned potential, and not DFT (77 atoms): 32 s on one shared H100.", "rev-vdW-DF2 relaxation of a slab, 6 runs (64 to 77 atoms): 29 to 206 s each on 16 vCPUs (AMD EPYC).", "rev-vdW-DF2 single point on a slab, with a search for lower electronic states, 3 runs (64 to 77 atoms): 19 to 378 s each on 16 vCPUs (AMD EPYC).", "r²SCAN+rVV10 single point on a slab, with a search for lower electronic states, 2 runs (64 to 77 atoms): 123 to 174 s each on 16 vCPUs (AMD EPYC).", "optB88-vdW single point on a slab, with a search for lower electronic states, 2 runs (64 to 77 atoms): 37 to 67 s each on 16 vCPUs (AMD EPYC).", "RPBE single point on a slab, with a search for lower electronic states, 2 runs (64 to 77 atoms): 32 to 44 s each on 16 vCPUs (AMD EPYC).", "rev-vdW-DF2 force constants of an adsorbate by finite differences in the DFT code, 3 runs (77 atoms): 389 to 533 s each on 16 vCPUs (AMD EPYC)."]}